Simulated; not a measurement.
{"material": "amorphous SiO₂/largely crystalline HfO₂ with an oxide layer of Te", "family": "dipole layers between amorphous silica and largely crystalline hafnia", "design": {"dopant": "Te", "codopant": null, "share": 50}, "added_cations_1e14_per_cm2": {"Te": 7.26}, "method": "Learned potentials made this structure. NEP89 quenched the two films, and PET-MAD relaxed them, and then, with every mass set to 25 u, melted the middle of the stack at 5000 K, held it at 3200 K for 4.5 ps, cooled it to 1400 K in 9 ps and then to 100 K, and relaxed it. r²SCAN at 500 eV (PAW, Γ point, dipole correction) then relaxed it for up to 12 steps, towards 0.12 eV/Å. Atoms tagged 0 stayed where the potentials put them, and those tagged 2 moved as one body. The undoped stacks' and crystalline oxides' values were calculated beforehand in the DFT code, with the same PAW files. A threshold shift is the vacuum step of a blank, which is the same stack with a layer of HfO₂, less this stack's.", "check_against_measurements": "This method missed its check: for six elements, differences between mean shifts were 0.32 V off, where 0.25 was allowed and predicting no change gives 0.44. That supports a large change's direction, and not its size. The other quantities are unchecked. No measured shift was compared for Te.", "limits": "There is no silicon channel, gate metal or fixed charge, and the layer was put at the interface by hand. The potentials have no explicit long-range electrostatics. PET-MAD's energies favour large dipoles more than r²SCAN's do, so it probably exaggerates differences between layers. The slab's free faces can set its gap. The melt's height is fixed by an assumed volume for each oxide, which the added thickness mostly repeats.", "note": "This is one small glass. Its step scatters from glass to glass by 0.6 to 1.2 V, depending on the layer, so only the mean of many is a prediction. A state's shares are as the DFT code divides it among the atoms, and another division would give other shares.", "zero_of_the_shifts": "The blank only adds HfO₂ to HfO₂, which should shift nothing, yet its vacuum step lies 0.26 ± 0.05 V from that of the stack with no layer, for an unknown cause. So the zero of these shifts is unsure by about that much, and those from the blank were mostly more negative than the measured ones.", "threshold_shift_of_all_cells_V": {"mean": -0.907, "standard_error": 0.072, "cells": 128, "mean_from_the_stack_with_no_layer": -0.642}, "r2SCAN": {"vacuum_step_hafnia_less_silica_eV": -0.685, "slab_gap_eV": 2.973, "highest_filled_state_shares": {"Si": 0.0, "O": 0.95, "Hf": 0.04, "Te": 0.01}, "lowest_empty_state_shares": {"Si": 0.02, "O": 0.44, "Hf": 0.03, "Te": 0.51}, "threshold_shift_V": -1.29, "largest_force_left_eV_per_angstrom": 0.092, "dopants": {"Te": {"effective_coordination_number": 3.28, "oxygen_bond_angstrom": 1.93, "share_of_its_oxygens_on_Si": 0.28, "share_of_its_oxygens_on_Hf": 0.6}}, "Si_O_Si_bridges": 44, "oxygens_on_one_Si": 8, "O_O_bonds": 0}, "structure_from_the_learned_potentials": {"cell_angstrom": [10.5, 10.5, 30.0], "elements": "Si Si O O O Si O Si Si O O Si O O Si O O O O O O Si O O Si Si Si Si O O O Si O O O O Si O Si O O O O O Si O O O Si O O Si O Si O O Si O O O Si O Si O O O O O Si O Si O O O O Hf O Hf O Hf O O Hf O Hf Hf O O Hf O O O Hf O Hf O Hf O O O Hf O Hf O Hf Hf O Hf O O O O O O O O O O O O Hf O O O O Hf Hf O O Hf O O O Hf Hf Hf O Hf O O Hf O O O O O O Te O Te O Te O O O O Te Te O O Te O O Te O Te O O", "tags": "011011000100011110110110101111011001110111111100100100111010000011000100212111112222122221121212211111221112212111212121221212121222212221112211111111111111111111111111", "positions_angstrom": [[5.265, 9.789, 6.144], [7.597, 5.719, 9.137], [3.805, 9.471, 14.555], [4.364, 3.748, 6.549], [8.655, 5.247, 10.272], [3.021, 6.173, 13.249], [2.082, 4.79, 7.199], [4.171, 7.804, 8.157], [0.012, 1.104, 6.871], [1.434, 0.515, 11.458], [4.382, 6.175, 7.877], [0.307, 8.926, 5.879], [2.952, 1.602, 7.354], [10.145, 1.363, 13.08], [8.761, 8.877, 11.192], [6.786, 5.303, 12.254], [8.094, 7.537, 11.9], [5.263, 8.869, 7.521], [9.907, 3.072, 11.01], [10.129, 9.278, 11.94], [6.665, 4.502, 8.67], [4.058, 8.213, 11.326], [1.772, 2.922, 9.109], [0.81, 10.486, 5.983], [0.445, 10.49, 12.602], [8.231, 9.89, 6.116], [2.284, 10.035, 15.046], [6.731, 6.753, 11.54], [2.972, 7.253, 12.029], [3.463, 2.002, 11.902], [0.596, 0.721, 8.369], [6.843, 3.658, 12.209], [1.522, 6.168, 13.904], [3.448, 6.298, 5.508], [4.139, 8.991, 5.218], [7.684, 10.056, 11.497], [3.016, 0.597, 11.241], [3.859, 9.79, 11.717], [2.056, 1.378, 8.687], [4.343, 2.727, 18.596], [9.183, 8.398, 9.703], [4.271, 5.26, 18.835], [6.577, 6.696, 9.939], [6.874, 2.988, 10.722], [10.128, 4.532, 10.272], [5.452, 3.23, 12.903], [1.498, 8.148, 5.088], [10.365, 4.466, 8.676], [9.662, 2.846, 12.587], [6.758, 9.815, 5.458], [2.825, 8.132, 7.299], [5.825, 3.447, 9.567], [8.307, 6.558, 7.969], [2.994, 7.885, 5.691], [4.004, 8.058, 9.732], [3.094, 0.6, 9.633], [4.124, 3.48, 11.986], [8.932, 0.849, 6.508], [1.356, 9.834, 13.74], [9.318, 9.075, 5.19], [3.603, 5.219, 6.769], [0.397, 2.699, 6.76], [4.455, 2.186, 7.155], [5.073, 0.924, 6.318], [4.561, 3.983, 10.48], [0.673, 5.363, 11.144], [5.297, 2.321, 8.554], [10.45, 8.149, 7.298], [1.056, 3.74, 7.869], [5.478, 7.698, 11.968], [9.045, 8.014, 8.127], [8.076, 9.159, 7.549], [2.112, 5.706, 24.852], [0.457, 9.687, 18.979], [9.107, 5.706, 24.849], [0.41, 0.235, 20.756], [7.868, 6.304, 16.998], [3.822, 8.905, 20.523], [2.198, 1.082, 15.531], [9.517, 10.235, 17.639], [9.1, 2.897, 24.908], [2.106, 0.456, 24.858], [0.358, 1.748, 24.486], [0.362, 0.494, 22.902], [0.198, 3.15, 19.236], [9.114, 9.585, 23.389], [9.112, 0.457, 24.86], [0.358, 3.22, 23.1], [3.859, 6.996, 24.484], [2.016, 4.653, 21.225], [6.03, 9.482, 21.163], [5.609, 8.146, 24.911], [7.135, 7.381, 20.948], [5.605, 0.455, 24.845], [0.568, 6.262, 20.919], [7.367, 0.489, 22.902], [2.11, 4.333, 23.381], [6.813, 2.258, 20.36], [9.966, 4.669, 20.26], [2.402, 7.205, 20.806], [6.052, 3.788, 19.486], [0.324, 6.734, 18.936], [9.105, 4.331, 23.382], [7.345, 5.742, 22.902], [1.46, 8.049, 17.894], [7.44, 0.441, 20.627], [9.105, 9.868, 21.282], [5.602, 4.336, 23.385], [2.112, 2.898, 24.909], [8.699, 2.293, 16.063], [2.109, 8.148, 24.91], [7.222, 5.445, 19.848], [5.063, 7.212, 20.778], [4.296, 0.348, 19.894], [7.364, 8.466, 23.099], [9.164, 6.962, 21.069], [5.604, 5.704, 24.863], [1.773, 1.785, 19.949], [3.847, 0.487, 22.897], [2.396, 6.378, 17.1], [5.61, 9.577, 23.381], [5.602, 2.896, 24.909], [7.724, 7.938, 19.213], [3.86, 8.462, 23.092], [10.385, 4.042, 13.468], [3.854, 1.746, 24.478], [3.745, 5.647, 20.806], [3.856, 3.21, 23.084], [0.159, 1.64, 17.704], [7.358, 6.995, 24.486], [0.362, 8.466, 23.089], [0.364, 5.743, 22.897], [7.352, 3.216, 23.09], [8.424, 7.789, 15.723], [0.362, 7.0, 24.48], [2.111, 9.584, 23.383], [3.864, 5.739, 22.9], [8.814, 6.232, 18.859], [2.11, 9.738, 21.301], [9.373, 4.31, 17.817], [7.355, 1.75, 24.48], [9.114, 8.146, 24.912], [6.258, 8.097, 14.975], [9.709, 1.778, 20.279], [1.981, 8.97, 16.199], [3.152, 8.665, 18.719], [9.431, 6.385, 14.732], [3.196, 1.234, 18.699], [8.098, 3.045, 12.991], [10.343, 5.981, 13.045], [6.552, 0.698, 14.628], [6.769, 9.693, 13.384], [7.923, 0.328, 18.707], [3.286, 4.658, 12.701], [5.064, 9.935, 16.851], [6.678, 3.683, 17.473], [6.538, 0.567, 16.595], [3.245, 4.726, 17.313], [10.166, 0.18, 15.71], [7.786, 9.649, 16.549], [0.268, 1.935, 15.803], [5.262, 4.368, 21.253], [9.9, 8.308, 16.991], [8.107, 4.161, 16.36], [8.395, 9.089, 14.033], [4.507, 8.116, 15.748], [1.784, 3.848, 18.073], [4.031, 6.623, 14.42]]}, "structure_after_r2SCAN": {"cell_angstrom": [10.5, 10.5, 30.0], "elements": "Si Si O O O Si O Si Si O O Si O O Si O O O O O O Si O O Si Si Si Si O O O Si O O O O Si O Si O O O O O Si O O O Si O O Si O Si O O Si O O O Si O Si O O O O O Si O Si O O O O Hf O Hf O Hf O O Hf O Hf Hf O O Hf O O O Hf O Hf O Hf O O O Hf O Hf O Hf Hf O Hf O O O O O O O O O O O O Hf O O O O Hf Hf O O Hf O O O Hf Hf Hf O Hf O O Hf O O O O O O Te O Te O Te O O O O Te Te O O Te O O Te O Te O O", "tags": "011011000100011110110110101111011001110111111100100100111010000011000100212111112222122221121212211111221112212111212121221212121222212221112211111111111111111111111111", "positions_angstrom": [[5.265, 9.789, 6.144], [7.602, 5.713, 9.136], [3.61, 9.354, 14.704], [4.364, 3.748, 6.549], [8.642, 5.209, 10.264], [2.934, 6.168, 13.225], [2.082, 4.79, 7.199], [4.171, 7.804, 8.157], [0.012, 1.104, 6.871], [1.503, 0.4, 11.722], [4.382, 6.175, 7.877], [0.307, 8.926, 5.879], [2.952, 1.602, 7.354], [10.05, 1.241, 13.11], [8.759, 8.841, 11.242], [6.791, 5.265, 12.243], [8.072, 7.5, 11.925], [5.263, 8.869, 7.521], [9.895, 3.027, 11.037], [10.15, 9.168, 11.984], [6.665, 4.502, 8.67], [4.049, 8.198, 11.336], [1.783, 2.924, 9.101], [0.81, 10.486, 5.983], [0.402, 10.365, 12.751], [8.231, 9.89, 6.116], [2.113, 9.889, 15.282], [6.715, 6.718, 11.541], [2.917, 7.288, 12.036], [3.456, 2.015, 11.866], [0.596, 0.721, 8.369], [6.823, 3.621, 12.214], [1.437, 6.131, 13.887], [3.448, 6.298, 5.508], [4.139, 8.991, 5.218], [7.721, 10.013, 11.684], [3.025, 0.565, 11.304], [3.937, 9.783, 11.726], [2.056, 1.378, 8.687], [4.28, 2.654, 19.012], [9.139, 8.408, 9.717], [4.235, 5.166, 19.222], [6.582, 6.688, 9.937], [6.851, 2.956, 10.722], [10.114, 4.499, 10.296], [5.416, 3.233, 12.898], [1.498, 8.148, 5.088], [10.365, 4.466, 8.676], [9.635, 2.74, 12.613], [6.758, 9.815, 5.458], [2.825, 8.132, 7.299], [5.823, 3.45, 9.567], [8.307, 6.558, 7.969], [2.994, 7.885, 5.691], [3.998, 8.053, 9.733], [2.993, 0.564, 9.69], [4.1, 3.495, 11.966], [8.932, 0.849, 6.508], [1.126, 9.694, 14.007], [9.318, 9.075, 5.19], [3.603, 5.219, 6.769], [0.397, 2.699, 6.76], [4.455, 2.186, 7.155], [5.073, 0.924, 6.318], [4.56, 4.003, 10.466], [0.596, 5.337, 11.23], [5.297, 2.321, 8.554], [10.45, 8.149, 7.298], [1.056, 3.74, 7.869], [5.444, 7.626, 11.976], [9.045, 8.014, 8.127], [8.076, 9.159, 7.549], [2.13, 5.643, 25.238], [0.409, 9.565, 19.319], [9.125, 5.643, 25.234], [0.406, 0.104, 21.118], [7.859, 6.209, 17.274], [3.818, 8.81, 20.886], [2.013, 0.942, 15.758], [9.435, 10.053, 18.003], [9.118, 2.834, 25.294], [2.124, 0.393, 25.244], [0.376, 1.685, 24.872], [0.38, 0.431, 23.288], [0.123, 3.001, 19.532], [9.132, 9.522, 23.774], [9.13, 0.394, 25.246], [0.375, 3.157, 23.486], [3.877, 6.933, 24.87], [2.044, 4.571, 21.623], [6.07, 9.411, 21.53], [5.627, 8.083, 25.297], [7.169, 7.319, 21.317], [5.623, 0.392, 25.23], [0.578, 6.124, 21.27], [7.385, 0.426, 23.288], [2.128, 4.27, 23.767], [6.812, 2.176, 20.695], [10.004, 4.537, 20.584], [2.402, 7.125, 21.174], [6.042, 3.718, 19.87], [0.328, 6.642, 19.284], [9.122, 4.268, 23.768], [7.363, 5.679, 23.288], [1.466, 7.934, 18.221], [7.476, 0.371, 20.99], [9.114, 9.751, 21.662], [5.62, 4.273, 23.771], [2.13, 2.835, 25.295], [8.561, 2.176, 16.42], [2.127, 8.085, 25.296], [7.242, 5.358, 20.184], [5.084, 7.14, 21.128], [4.274, 0.246, 20.235], [7.382, 8.403, 23.485], [9.173, 6.822, 21.42], [5.622, 5.641, 25.249], [1.733, 1.653, 20.255], [3.865, 0.424, 23.283], [2.421, 6.26, 17.457], [5.628, 9.514, 23.767], [5.62, 2.833, 25.295], [7.764, 7.852, 19.565], [3.878, 8.4, 23.477], [10.384, 3.886, 13.541], [3.872, 1.684, 24.864], [3.757, 5.578, 21.21], [3.874, 3.147, 23.469], [0.092, 1.493, 17.988], [7.376, 6.932, 24.872], [0.38, 8.403, 23.475], [0.382, 5.68, 23.283], [7.37, 3.153, 23.476], [8.461, 7.633, 15.972], [0.38, 6.937, 24.866], [2.129, 9.521, 23.769], [3.881, 5.676, 23.286], [8.812, 6.155, 19.176], [2.115, 9.657, 21.675], [9.292, 4.18, 18.14], [7.373, 1.687, 24.866], [9.132, 8.083, 25.298], [6.185, 7.981, 15.079], [9.669, 1.639, 20.629], [1.883, 8.852, 16.481], [3.112, 8.593, 19.079], [9.448, 6.22, 14.94], [3.182, 1.136, 19.051], [8.069, 2.991, 12.997], [10.226, 5.811, 13.187], [6.629, 0.506, 14.83], [6.822, 9.528, 13.559], [7.879, 0.181, 19.05], [3.243, 4.672, 12.649], [4.976, 9.772, 16.92], [6.582, 3.617, 17.821], [6.481, 0.361, 16.777], [3.228, 4.599, 17.712], [9.976, 0.032, 16.024], [7.704, 9.429, 16.866], [0.104, 1.765, 16.09], [5.282, 4.299, 21.63], [9.864, 8.14, 17.3], [8.008, 4.044, 16.707], [8.417, 8.891, 14.228], [4.418, 7.989, 15.806], [1.735, 3.764, 18.441], [3.938, 6.578, 14.421]]}, "run_times": ["melt and quench of 2 cells with the learned potential PET-MAD, 64 runs (168 atoms): 2,813 to 6,024 s each on 4 vCPUs (AMD EPYC, Intel Xeon).", "r²SCAN relaxation, 128 runs (168 atoms): 122 to 810 s each on 16 vCPUs (AMD EPYC, Intel Xeon).", "HSE06 single point, 4 runs (168 atoms): 427 to 714 s each on 16 vCPUs (AMD EPYC, Intel Xeon)."]}